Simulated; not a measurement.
{"formula": "SrZn11", "space_group": "I4_1/amd", "property": "surface energy and work function", "of": {"face": "(1 0 1)", "termination": "half a plane of Zn, with 2 Zn at 0.34 Å beneath it as cut"}, "method": {"name": "r²SCAN on a slab", "program": "dft", "known_error": "In our r²SCAN tests, work functions were 0.2 eV too low on average and up to 0.7 (37 faces of 16 crystals), and five elements' mean surface energies within 21% of measurement; compounds' are untested."}, "notes": ["The surface stress is rough: in our test on one face of a metal, it went from 0.8 to 1.9 N/m with the mesh and the thickness.", "The cut leaves half of one plane on each side, and a face that ends in a whole plane can have very different values.", "The cut breaks 31.5 Zn–Zn (2.57 to 2.85 Å) and 25.5 Sr–Zn (3.29 to 3.68 Å) bonds per nm², for the two new faces together.", "The slab is bare and stoichiometric. A learned potential (PET-OMat) chose its cut and starting positions, from which r²SCAN relaxed it. A reconstruction may have been missed, and no other thickness was tried."], "structure": {"origin_choice": 2, "cell": {"a": 10.594, "c": 6.801}, "sites": [["Sr", "4a", 0, 0.75, 0.125], ["Zn", "4b", 0, 0.25, 0.375], ["Zn", "8d", 0, 0, 0.5], ["Zn", "32i", 0.1231, 0.0431, 0.1817]], "relaxed_in": "r²SCAN", "starting_structure": "a measured one from the Crystallography Open Database", "slab": {"atoms": 96, "thickness_A": 11.4, "surface_cell": {"a": 8.23, "b": 16.45, "gamma": 99.8}}}, "values": {"surface_energy_J_per_m2": 1.16, "work_function_eV": 3.66, "tensile_surface_stress_averaged_over_directions_N_per_m": 1.2, "outer_atoms_move_out_from_slab_middle_A": {"Zn": -0.05}}, "ground_state": {"method": "r²SCAN", "program": "dft", "energy_above_hull_meV_per_atom": 16, "magnetic_order": "none"}, "notes_on_the_results": {"notes": ["Another cut of this face gives 1.13 J/m², as the mean of its two sides.", "Another cut of this face gives 1.15 J/m², as the mean of its two sides."]}, "run_times": {"this_property": ["The learned potential PET-OMat, first guess at the structure, which DFT may not use (24 atoms): 10 s on 4 vCPUs (Intel Xeon).", "The learned potential PET-OMat, screening and relaxations of candidate slabs, 4 runs: from 1.9 min (at most 112 atoms, 1 face) to 4.5 min (at most 112 atoms, 9 faces) on 16 vCPUs (AMD EPYC), summing to 12 min.", "r²SCAN relaxation in a fixed cell, 7 runs (cell with vacuum): from 63 s (48 atoms, 30 k-points, 4 steps) to 9.4 min (120 atoms, 12 k-points, 7 steps) on 16 vCPUs (AMD EPYC), summing to 25 min.", "r²SCAN single point, 12 runs: from 58 s (24 atoms, 588 k-points) to 5.9 min (120 atoms, 24 k-points, cell with vacuum) on 16 vCPUs (AMD EPYC), summing to 34 min.", "Together these used 19 vCPU-hours.", "These runs were for 7 cuts of its faces together."]}}